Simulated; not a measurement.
{"material": "amorphous LaAlO₃", "defect": "Si in place of Al", "method": "These results are calculated by density functional theory, in the hybrid HSE06 unless a key names another functional. The film is modelled by 6 periodic cells, with no surface, which were chosen from 8 for a low energy and a wide gap. First the learned potential PET-MAD-S 1.6 quenched them from the melt at about 60 K/ps, with springs to keep hot anions from pairing. r²SCAN then aged each by keeping whichever of over 100 local disturbances lowered it, and r²SCAN+rVV10 relaxed it to zero stress. Plain r²SCAN then relaxed its atoms once more. Each site is a random Al atom of a cell. The film only relaxes about the defect, and isn't melted or annealed with it, so an impurity that was there during growth may be bonded otherwise. Our plane-wave PAW DFT code relaxed each charge at fixed volume and spin, first in r²SCAN (500 eV) from distorted starts and from the neighbouring charges' structures, and then in HSE06 (450 eV) from the best of those, at the k-point (¼, ¼, ¼), with Γ too for the band edges. Spin–orbit coupling and zero-point motion are left out. Charged cells have Kumagai and Oba's correction, and vertical levels that of Gake et al., both in our own code, with the film's dielectric constants from perturbation theory in r²SCAN, at Γ in one to three of its cells.", "known_error": "In our tests, mostly on vacancies, H and main-group guests in oxides and nitrides, a site's thermodynamic level in HSE06 moved by 0.05 eV in VASP at the same structures (root mean square), by 0.2 in a cell four times as large, and by 0.2 with 60% more starts, which moved a mean of six sites by 0.1. Most hardly moved, and a few by 1 eV or more. Those starts moved HSE06's vertical levels by 0.4 eV, and formation energies in both HSE06 and r²SCAN by 0.2, apart from two sites in Si₃N₄. Where we compared them, HSE06's gaps of such cells lay from about 1.5 eV under measured ones (SiO₂ and AlN) to about 1 over (Nb₂O₅), so whether a level near an edge is in a real film's gap isn't settled.", "check_against_measurements": "In HSE06, eleven vertical levels in amorphous oxides were 0.9 eV from measured absorption, photoemission and detrapping energies (root mean square), which misses our bar of 0.6, though an absorption also has the attraction that these leave out. The error in a change was 1.2 eV, against 2.1 for predicting none. HSE06's thermodynamic levels in two silicate glasses failed against redox potentials in melts: under 80% of pairs were in order, and changes were worse than predicting none. A melt compensates each charge and these cells don't, and the errors follow the defect's charge, by about 1 eV for each unit.", "definitions": "A level is the Fermi level at which two relaxed charges are equal in energy, whatever barrier lies between them. A vertical level keeps the atoms of its first charge, and has no attraction between electron and hole. Each method's edges are its own highest filled and lowest empty levels of the same cell with nothing added. They can be tail states, and they and the film's own traps can lie on the miscoordinated atoms that a fast quench leaves. U is the level at which a charge gains an electron less that at which it loses one. It is given only at sites where every carrier is on or beside the defect, and the spin on the Si changes in both steps with no bond between anions made or broken, so its mean needn't be the difference of the mean levels. A carrier counts as spread if under about half of it lies in a sphere of 15 atoms' volume. So small a cell can't hold a shallow, hydrogen-like state. A state with no unpaired electron is spin-restricted. Each method has its own state of each charge, which is the lowest that it found, except that one with a spread carrier has to be 0.7 eV lower to count, and one with a carrier trapped elsewhere 0.5 eV. Charges that weren't tried can be lower, as the film itself can trap further carriers. A bond is any contact within 0.45 Å of the covalent radii's sum that no third atom bridges at over 80°. Formation energies have the Fermi level at the method's own valence edge, and exchange atoms with Si and fcc Al. They leave out what the glass itself gained, where undoing the defect shows a gain. If the Si held all the change, its formal valence would be the charge plus 3. An atom's spin or share is that in its Voronoi cell.", "charges_tried": ["+1", "0", "−1"], "site": "6 of 6", "place_angstrom": [7.73, 1.95, 4.01], "bonds_of_the_Al_that_was_there_in_r2scan": "O at 1.74, O at 1.75, O at 1.76, O at 1.82 Å", "the_host_cells_atoms_by_number_of_bonds_in_r2scan": {"Al": {"4": 16, "5": 5}, "La": {"6": 9, "7": 7, "8": 5}, "O": {"3": 21, "4": 41, "5": 1}}, "structure_before_relaxing_made_from_the_r2scan_host": {"lattice_angstrom": [[11.279, -0.109, -0.594], [-0.114, 11.239, 0.121], [-0.589, 0.108, 11.997]], "positions_angstrom": {"Al1": [9.94, 8.57, 10.46], "Al2": [1.31, 3.86, 5.98], "Al3": [10.45, 3.43, 3.3], "Al4": [5.85, 9.24, 1.19], "Al5": [0.14, 8.69, 5.21], "Al6": [9.59, 3.07, 6.33], "Al7": [3.1, 6.09, 8.29], "Al8": [7.46, 5.96, 12.18], "Al9": [9.51, 1.26, 1.74], "Al10": [6.97, 2.63, 9.95], "Al11": [1.02, 6.56, 10.64], "Al12": [4.09, 8.03, -1.28], "Al13": [3.2, 5.83, 5.51], "Al14": [5.57, 4.39, 4.13], "Al15": [6.9, 6.48, 2.33], "Al16": [8.65, 10.23, 0.07], "Al17": [3.39, 0.26, 1.31], "Al18": [0.38, 6.06, 7.49], "Al19": [2.9, 1.43, 7.67], "Al20": [5.07, 5.32, 10.15], "La21": [3.29, 6.24, 1.86], "La22": [3.0, 9.24, 7.44], "La23": [2.47, 3.36, 10.62], "La24": [6.49, 8.39, 9.4], "La25": [5.67, 3.47, 7.23], "La26": [9.36, 8.52, 7.25], "La27": [5.06, 0.09, 10.19], "La28": [9.08, 5.77, 5.07], "La29": [-0.38, 6.76, 2.0], "La30": [3.41, 9.26, 3.7], "La31": [6.19, -0.03, 6.46], "La32": [8.96, 0.56, 8.91], "La33": [5.91, 2.95, 1.12], "La34": [8.55, 9.72, 3.63], "La35": [10.47, 3.39, 11.4], "La36": [0.28, 0.66, 5.88], "La37": [0.44, 10.24, 2.09], "La38": [1.14, 11.13, 10.22], "La39": [2.35, 2.95, 2.93], "La40": [5.87, 7.34, 5.69], "La41": [8.49, 5.42, 9.06], "O42": [10.05, 6.24, 7.57], "O43": [7.8, 10.11, 7.71], "O44": [4.28, 4.52, 11.52], "O45": [10.02, 9.05, 0.05], "O46": [1.57, 4.68, 1.62], "O47": [5.45, 8.87, -0.49], "O48": [0.56, 2.77, 4.67], "O49": [4.42, 1.54, 6.82], "O50": [6.34, 4.17, 9.41], "O51": [10.55, 2.68, 1.72], "O52": [10.29, 0.15, 2.89], "O53": [5.69, 7.78, 2.22], "O54": [6.78, 5.72, 3.92], "O55": [6.08, 1.93, 11.24], "O56": [4.24, 6.98, 9.54], "O57": [7.68, 0.33, 4.65], "O58": [6.68, 1.51, 8.58], "O59": [2.32, 4.55, 4.65], "O60": [10.34, 9.75, 5.46], "O61": [2.46, 0.36, 2.83], "O62": [4.8, 9.48, 5.58], "O63": [2.11, 10.65, 0.44], "O64": [2.74, 9.44, 9.84], "O65": [7.03, 6.85, 7.61], "O66": [8.15, 7.94, 5.11], "O67": [3.2, 1.43, 9.42], "O68": [1.76, 11.21, 7.68], "O69": [3.74, 1.91, 0.81], "O70": [6.9, 5.05, 1.28], "O71": [7.93, 1.84, 2.27], "O72": [5.0, 10.03, 8.38], "O73": [-0.17, 7.5, 11.46], "O74": [1.76, 8.05, 2.31], "O75": [3.71, 7.02, 6.89], "O76": [9.73, 0.44, 0.22], "O77": [6.35, 2.88, 4.53], "O78": [10.95, 4.28, 6.1], "O79": [9.6, 5.23, -0.3], "O80": [10.29, 5.15, 3.21], "O81": [9.19, 2.9, 4.52], "O82": [7.48, 9.91, 1.35], "O83": [4.47, 4.18, 2.79], "O84": [6.51, 6.32, 10.75], "O85": [10.36, 9.87, 9.31], "O86": [1.48, 6.78, 8.87], "O87": [7.29, 10.44, 10.52], "O88": [0.49, 1.96, 10.84], "O89": [10.61, 8.47, 3.05], "O90": [1.66, 9.57, 5.23], "O91": [8.7, 2.83, 9.94], "O92": [10.01, 1.5, 6.92], "O93": [2.48, 7.03, 11.57], "O94": [4.65, 10.42, 1.75], "O95": [8.7, 7.77, 9.56], "O96": [3.88, 4.6, 8.82], "O97": [0.07, 7.25, 6.17], "O98": [4.83, 4.97, 5.63], "O99": [0.63, 4.86, 10.64], "O100": [8.22, 4.0, 6.88], "O101": [8.39, 7.03, 1.53], "O102": [3.68, 6.97, 4.21], "O103": [1.99, 5.31, 6.94], "O104": [1.78, 2.51, 6.96], "Si105": [7.73, 1.95, 4.01]}}, "gap_in_hse06_ev": 5.2, "gap_in_r2scan_ev": 4.15, "levels": [{"charges": "+1/0", "above_valence_edge_in_hse06_ev": 4.64, "below_conduction_edge_in_hse06_ev": 0.57, "above_valence_edge_in_r2scan_ev": 3.78, "notes_on_hse06": ["Here a carrier lies mainly on the film's atoms beyond the defect's first neighbours at charge 0, in a trap that the film has anyway or that the defect made."]}, {"charges": "0/−1", "above_valence_edge_in_hse06_ev": 4.27, "below_conduction_edge_in_hse06_ev": 0.94, "above_valence_edge_in_r2scan_ev": 3.43, "notes_on_hse06": ["Here a carrier lies mainly on the film's atoms beyond the defect's first neighbours at charge 0, in a trap that the film has anyway or that the defect made."]}, {"charges": "+1/−1", "above_valence_edge_in_hse06_ev": 4.45, "below_conduction_edge_in_hse06_ev": 0.75, "above_valence_edge_in_r2scan_ev": 3.61}], "vertical_levels": [{"from_charge": "−1", "to_charge": "0", "above_valence_edge_in_hse06_ev": 1.27, "below_conduction_edge_in_hse06_ev": 3.93}], "states_in_hse06": [{"charge": "+1", "unpaired_electrons": 0, "lowest_of_the_charges_tried_at_fermi_levels": "below 4.45 eV", "formation_energy_in_r2scan_ev": -1.71, "correction_included_in_hse06_ev": 0.13, "bonds_of_the_added_Si": "O at 1.62, O at 1.63, O at 1.64, O at 1.64 Å", "unpaired_electrons_tried_in_either_method": [0], "starts": {"HSE06": 1, "r²SCAN": 8}, "largest_force_ev_per_angstrom": 0.036, "relaxed_positions_of_atoms_that_moved_over_0.15_angstrom": {"Al3": [11.38, 3.82, 2.58], "Al6": [9.48, 3.17, 6.38], "Al9": [9.53, 1.39, 1.9], "La21": [3.21, 6.09, 1.91], "La28": [9.27, 5.74, 4.71], "La29": [-0.42, 7.05, 1.8], "La36": [0.11, 0.83, 5.91], "La37": [0.36, 10.46, 2.1], "La39": [2.83, 2.66, 3.27], "O42": [10.12, 6.24, 7.73], "O46": [1.5, 4.24, 2.07], "O48": [0.63, 2.87, 4.5], "O51": [10.43, 2.81, 1.54], "O52": [10.33, 0.29, 3.04], "O53": [5.63, 7.66, 2.1], "O57": [7.7, 0.52, 4.68], "O59": [2.48, 4.47, 4.73], "O69": [3.83, 1.85, 0.98], "O71": [7.92, 1.88, 2.46], "O74": [1.78, 7.87, 2.32], "O76": [9.7, 0.4, 0.46], "O80": [10.61, 5.33, 2.97], "O81": [9.0, 2.91, 4.66], "O89": [10.64, 8.63, 3.02], "O90": [1.74, 9.37, 5.28], "O99": [0.8, 4.91, 10.94], "O100": [8.1, 4.03, 7.01]}}, {"charge": "0", "unpaired_electrons": 1, "carriers": "some trapped elsewhere in the film", "formation_energy_in_r2scan_ev": 2.07, "bonds_of_the_added_Si": "O at 1.62, O at 1.63, O at 1.64, O at 1.64 Å", "atoms_with_most_spin": [{"atom": "La39", "spin": 0.23, "from_the_added_atom_angstrom": 5.2, "bonds": "O at 2.42, O at 2.43, O at 2.46, O at 2.50, O at 2.52, O at 2.66 Å"}, {"atom": "La37", "spin": 0.21, "from_the_added_atom_angstrom": 5.6, "bonds": "O at 2.35, O at 2.48, O at 2.52, O at 2.53, O at 2.58, O at 2.61, O at 3.18 Å"}, {"atom": "La35", "spin": 0.11, "from_the_added_atom_angstrom": 5.9, "bonds": "O at 2.36, O at 2.37, O at 2.38, O at 2.40, O at 2.54, O at 2.78 Å"}], "other_minima": [{"uncorrected_energy_over_this_in_hse06_ev": 0.41, "unpaired_electrons": 1}], "unpaired_electrons_tried_in_either_method": [1], "starts": {"HSE06": 2, "r²SCAN": 24}, "largest_force_ev_per_angstrom": 0.035, "relaxed_positions_of_atoms_that_moved_over_0.15_angstrom": {"Al3": [11.23, 3.92, 2.61], "Al6": [9.48, 3.17, 6.4], "Al9": [9.48, 1.48, 1.93], "La21": [3.17, 6.07, 1.94], "La28": [9.2, 5.75, 4.83], "La29": [-0.4, 7.09, 1.86], "La36": [0.07, 0.86, 5.9], "La37": [0.37, 10.65, 2.04], "La39": [2.65, 2.63, 3.12], "O45": [10.06, 9.19, 0.0], "O46": [1.3, 4.45, 2.07], "O48": [0.54, 2.93, 4.47], "O51": [10.13, 3.02, 1.6], "O52": [10.27, 0.37, 3.06], "O53": [5.65, 7.67, 2.12], "O57": [7.69, 0.51, 4.73], "O59": [2.47, 4.47, 4.69], "O61": [2.61, 0.22, 2.9], "O65": [7.07, 7.0, 7.6], "O71": [7.83, 1.85, 2.51], "O74": [1.82, 7.84, 2.34], "O76": [9.64, 0.5, 0.47], "O80": [10.52, 5.43, 3.08], "O81": [8.99, 2.89, 4.69], "O88": [0.5, 1.96, 10.68], "O89": [10.66, 8.71, 3.02], "O90": [1.76, 9.35, 5.29], "O99": [0.81, 4.89, 10.98], "O100": [8.12, 4.06, 7.01]}}, {"charge": "−1", "unpaired_electrons": 0, "carriers": "on or beside the defect", "lowest_of_the_charges_tried_at_fermi_levels": "above 4.45 eV", "formation_energy_in_r2scan_ev": 5.51, "correction_included_in_hse06_ev": 0.1, "bonds_of_the_added_Si": "O at 1.68, O at 1.68, O at 1.69, Al at 2.64 Å", "other_minima": [{"uncorrected_energy_over_this_in_hse06_ev": 0.56, "unpaired_electrons": 2, "carriers": "some trapped elsewhere in the film"}], "unpaired_electrons_tried_in_either_method": [0, 2], "starts": {"HSE06": 2, "r²SCAN": 33}, "largest_force_ev_per_angstrom": 0.048, "relaxed_positions_of_atoms_that_moved_over_0.15_angstrom": {"Al3": [11.57, 3.78, 2.61], "Al4": [5.87, 9.04, 1.19], "Al9": [9.69, 1.32, 1.83], "Al10": [6.93, 2.71, 9.82], "Al14": [5.86, 3.85, 4.4], "Al15": [6.88, 6.24, 2.35], "Al17": [3.49, 0.05, 1.19], "Al19": [2.62, 1.19, 7.47], "Al20": [4.98, 5.35, 10.27], "La21": [3.14, 5.94, 2.1], "La22": [3.04, 9.43, 7.35], "La23": [2.5, 3.22, 10.6], "La25": [4.91, 3.3, 7.51], "La28": [9.19, 5.65, 4.8], "La30": [3.46, 9.12, 3.7], "La31": [6.1, 0.03, 6.33], "La36": [-0.26, 0.82, 5.85], "La39": [3.23, 2.16, 4.28], "La40": [5.95, 7.18, 5.64], "La41": [8.34, 5.46, 8.93], "O42": [10.12, 6.25, 7.75], "O43": [7.84, 10.24, 7.57], "O46": [1.19, 4.75, 1.89], "O48": [0.76, 2.77, 4.56], "O49": [3.66, 0.4, 6.31], "O50": [6.16, 4.22, 9.36], "O51": [10.78, 2.62, 1.54], "O53": [5.7, 7.55, 2.15], "O54": [6.81, 5.47, 3.95], "O55": [6.25, 1.96, 11.21], "O57": [7.66, 0.55, 4.5], "O58": [6.47, 1.58, 8.5], "O61": [2.75, 0.37, 2.79], "O62": [5.09, 9.36, 5.38], "O63": [2.02, 10.5, 0.54], "O65": [7.09, 7.08, 7.61], "O66": [8.18, 7.84, 4.99], "O67": [3.39, 1.56, 9.0], "O68": [1.21, 11.31, 7.8], "O69": [4.14, 1.29, 0.14], "O70": [6.93, 4.88, 1.23], "O71": [8.11, 1.89, 2.31], "O74": [1.8, 7.83, 2.39], "O76": [9.78, 0.34, 0.38], "O77": [5.31, 2.37, 5.43], "O80": [10.55, 5.12, 3.12], "O81": [9.23, 2.65, 4.67], "O82": [7.48, 9.76, 1.37], "O83": [4.66, 3.61, 3.05], "O91": [8.66, 2.9, 9.77], "O92": [9.92, 1.65, 7.09], "O94": [4.65, 10.15, 1.8], "O96": [3.66, 4.69, 8.98], "O99": [0.82, 4.82, 10.87], "O100": [8.27, 4.3, 6.72], "O101": [8.39, 6.83, 1.61], "O104": [2.32, 2.7, 6.66], "Si105": [7.8, 2.13, 3.95]}}]}